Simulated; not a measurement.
{"formula": "Ce3Pt4", "space_group": "R-3", "property": "relaxed structure and formation energy", "method": {"name": "r²SCAN", "program": "our DFT code", "known_error": "On alloys and other crystals with few anions or none in our tests, it missed measured formation enthalpies by 0.05 eV per atom and volumes by 1.5% on average."}, "notes": ["A learned potential took the relaxation's first steps, and DFT finished it. No distortion of lower symmetry was looked for, except any that an order of spins or orbitals brings, so the crystal may be unstable against one.", "The values with spin–orbit coupling rest on a further run, with no atom moved and the spins started along c. All the others leave it out. In our tests on six compounds, our DFT code and VASP differed by 0.01 eV per atom on average in the coupling's effect on the formation energy.", "The hull is built from a list of measured and predicted phases of these elements, in the same method. Most of those were relaxed by a learned potential and then loosely by DFT, which in a few left the potential's cell as it was.", "In our tests the cohesive energies of 22 transition metals missed by 0.4 eV per atom on average, and a compound carries its elements' errors in proportion.", "The states at the Fermi level are averaged over about 0.1 eV.", "A label such as Pt1 counts that element's sites, in the structure's order.", "The formation energy is relative to fcc Ce and fcc Pt.", "Our list of phases has no other structure of this formula, so none was compared.", "r²SCAN leaves the 4f electron of trivalent Ce at the Fermi level, which can make an insulator a metal. A partly filled 4f shell has several states in r²SCAN, and a calculation can end in one that is up to 0.1 eV per atom above the lowest.", "r²SCAN can give a metal moments that are too large, or that the real one lacks, and can choose the wrong order.", "The moment on Ce is the spin alone, without the orbital moment, which opposes the spin and is usually larger."], "caution": "Some of these results are doubtful; see the notes after them.", "values": {"formation_energy_eV_per_atom": -1.184, "energy_above_hull_meV_per_atom": 4, "cohesive_energy_eV_per_atom": 6.13, "band_gap_eV": 0.0, "states_at_fermi_level_per_eV_per_atom": 1.3, "unenhanced_sommerfeld_coefficient_mJ_per_K2_per_mol_of_atoms": 3.07, "density_g_per_cm3": 12.83, "volume_Å3_per_atom": 22.21, "magnetic_order": "ferromagnetic", "kind_of_order_is_decided_in_this_method": false, "net_moment_μB_per_formula_unit": 2.89, "formation_energy_with_spin_orbit_eV_per_atom": -1.137, "band_gap_with_spin_orbit_eV": 0.0, "states_at_fermi_level_with_spin_orbit_per_eV_per_atom": 1.21, "dimensions_of_bonding": 3, "is_polar": false, "nearest_neighbours_Å": {"Pt–Pt": 2.87, "Ce–Pt": 2.89}, "neighbours": {"Ce": "9 Pt at 2.89 to 3.36 Å and 3 Ce (1 at 3.54 and 2 at 3.81 Å)", "Pt1": "2 Pt at 2.87 Å and 6 Ce at 2.97 Å", "Pt2": "2 Pt at 2.87 Å and 6 Ce at 3.01 Å", "Pt3": "7 Ce at 2.89 to 3.36 Å and 3 Pt (1 at 2.91 and 2 at 3.00 Å)"}, "lowest_mixture_of_other_formulas": [{"formula": "Ce3Pt5", "space_group": "P-62m", "share_of_atoms": 0.571, "formation_energy_eV_per_atom": -1.173, "structure_is_by_analogy": true}, {"formula": "CePt", "space_group": "Cmcm", "share_of_atoms": 0.429, "formation_energy_eV_per_atom": -1.208, "structure_is_from": "the Materials Project"}], "energy_above_that_mixture_meV_per_atom": 4}, "structure": {"cell": {"a": 13.697, "c": 5.741}, "sites": [["Ce", "18f", 0.0437, 0.2095, 0.241], ["Pt", "3a", 0, 0, 0], ["Pt", "3b", 0, 0, 0.5], ["Pt", "18f", 0.0565, 0.2776, 0.7212]], "relaxed_in": "r²SCAN", "before_relaxation": {"source": "a calculated one from the Materials Project", "space_group": "R-3", "cell": {"a": 13.685, "c": 5.753}, "sites": [["Ce", "18f", 0.043, 0.209, 0.241], ["Pt", "3a", 0, 0, 0], ["Pt", "3b", 0, 0, 0.5], ["Pt", "18f", 0.0556, 0.2765, 0.7219]]}}, "notes_on_the_results": {"notes": ["The relaxed crystal is itself among the listed phases, one from the Materials Project, and the Materials Project or the COD lists a sample in its space group.", "The magnetic order is undecided, since the lowest states are too close to rank with confidence."]}, "run_times": {"relaxation_and_ground_state": ["Our DFT code, r²SCAN single point, with its SCF unconverged (14 atoms, 36 k-points, spin-polarised): 4.8 min on 4 vCPUs (Intel Xeon 6975P-C).", "Our DFT code, r²SCAN single point, with its SCF unconverged, 4 runs (spin-polarised): from 23 min (14 atoms, 320 k-points) to 2.0 h (28 atoms, 160 k-points) on 16 vCPUs (AMD EPYC), summing to 3.9 h.", "Our DFT code, r²SCAN single point, 11 runs (spin-polarised): from 3.1 min (14 atoms, 36 k-points) to 12 min (14 atoms, 175 k-points, light settings) on 16 vCPUs (AMD EPYC), summing to 81 min.", "Our DFT code, r²SCAN single point (14 atoms, 175 k-points, light settings): 72 s on 4 vCPUs (AMD EPYC).", "Our DFT code, r²SCAN single point, 8 runs (spin-polarised): from 12 min (14 atoms, 175 k-points, light settings) to 87 min (14 atoms, 320 k-points) on 32 vCPUs, summing to 4.4 h.", "Our DFT code, r²SCAN relaxation (14 atoms, 135 k-points, spin-polarised, 6 steps): 16 min on 4 vCPUs (AMD EPYC 9R45).", "Our DFT code, r²SCAN single point, out of memory (28 atoms, 160 k-points, spin-polarised): 3 s on 32 vCPUs (Intel Xeon).", "Our DFT code, r²SCAN single point with band energies (14 atoms, 320 k-points, bands at 154 k-points, spin-polarised): 9.8 min on 16 vCPUs (AMD EPYC).", "Our DFT code, r²SCAN single point with density of states (14 atoms, 80 k-points, 640-point k-mesh for the density of states, spin-polarised): 56 s on one H100 GPU.", "Our DFT code, r²SCAN+SOC single point with density of states (14 atoms, 80 k-points, 640-point k-mesh for the density of states): 34 min on 16 vCPUs (AMD EPYC).", "Together these used 238 vCPU-hours and 56 s of an H100."]}}